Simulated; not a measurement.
{"formula": "ScZn3", "space_group": "Pnma", "property": "orbital make-up of the electronic states", "method": {"name": "r²SCAN, with Löwdin's projections of the states", "program": "our DFT code", "known_error": "In our tests on 61 crystals, our DFT code and VASP agreed within 0.05 eV on a centre and 1 point on a share nine times in ten, but another choice of orbitals often changes a share by 10 to 60% of itself, and typically moves a centre by 0.1 eV, or by 0.3 for an early metal's d and 0.7 for a metal's p."}, "notes": ["Our DFT code projects the states on free atoms' orbitals, made orthogonal by Löwdin's method, and our own script averages over energy, so counts and shares are approximate.", "A shell's centre is the mean energy of the middle 80% of its filled states, over all its element's atoms, and its marks are the means around their 10% and 90% points. Its count includes its share of the bonds, so a formally empty shell has one too.", "In our tests against measurement (in arXiv:1505.05245 and arXiv:2007.11150), r²SCAN put the d states of Zn and Cd 1.6 to 3.2 eV too high.", "Energies are from the Fermi level, and states are counted down to −17 eV. A shell may have gaps between its marks, so its centre is a mean and needn't be a level. Weight in a distant band can pull a mark far out, and the centre too.", "Densities of states are of both spins, and are converged to about 5%, except beside narrow peaks and in dips. Those at the Fermi level are averaged over about 0.1 eV, so beside a steep edge they take in its tail.", "The d shell of Sc is wide enough to take in part of the neighbours' states, so its weight in the filled states and at the Fermi level can be too high."], "caution": "Some of these results are doubtful; see the notes after them.", "structure": {"cell": {"a": 6.467, "b": 4.158, "c": 9.636}, "sites": [["Sc", "4c", 0.2184, 0.25, 0.1673], ["Zn", "4c", 0.0778, 0.25, 0.8475], ["Zn", "4c", 0.2906, 0.25, 0.4594], ["Zn", "4c", 0.4617, 0.25, 0.9024]], "relaxed_in": "r²SCAN", "starting_structure": "a calculated one from the Alexandria database"}, "values": {"filled_shells": {"Sc 3d": {"electrons_per_atom": 2.3, "centre_eV": -1.62, "lower_mark_eV": -5.6, "upper_mark_eV": -0.2}, "Zn 3d": {"electrons_per_atom": 10.0, "centre_eV": -7.43, "lower_mark_eV": -8.0, "upper_mark_eV": -6.9}}, "states_at_the_fermi_level_per_eV_per_atom": 0.43, "mean_states_per_eV_per_atom_in_ranges_from_the_fermi_level": {"−1.5 to 0 eV": 0.51, "−0.3 to 0 eV": 0.48, "0 to 0.3 eV": 0.34, "0 to 1.5 eV": 0.46}, "shares_at_the_fermi_level_percent": {"Sc 3d": 59, "Zn 3d": 2, "the rest": 40}, "states_at_the_fermi_level_per_eV_per_atom_of_its_element": {"Sc 3d": 1.0, "Zn 3d": 0.009}}, "ground_state": {"method": "r²SCAN", "program": "our DFT code", "energy_above_hull_meV_per_atom": 0, "magnetic_order": "none"}, "notes_on_the_results": {"notes": ["Within 1.5 eV of the Fermi level the density of states, per eV and atom and averaged over about 0.1 eV, is highest (0.69) at +1.40 eV. Within 1.5 eV of the Fermi level it is lowest (0.27) at +0.55 eV.", "The rest of the states lies in shells that aren't named, such as most elements' outer s, or in no orbital, as between the atoms. At the Fermi level it is so large that the named shells are a poor description. Most metals' empty p shells aren't projected on, so their neighbours' counts and shares take in part of that weight.", "The remaining notes are on the crystal's structure and ground state.", "Learned potentials relaxed some other structures of this formula and put them higher, and DFT didn't calculate them, so one may still be lower."]}, "run_times": {"this_property": ["Our DFT code, r²SCAN single point with density of states (16 atoms, 216 k-points, 1,120-point k-mesh for the density of states): 43 s on 16 vCPUs (AMD EPYC)."]}}